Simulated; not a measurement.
{"formula": "RbIBr2", "space_group": "P6_3/mmc", "property": "relaxed structure and formation energy", "method": {"name": "r²SCAN+rVV10", "program": "dft"}, "notes": ["A learned potential took the relaxation's first steps, and DFT finished it. No distortion of lower symmetry was looked for, except any that an order of spins or orbitals brings, so the crystal may be unstable against one.", "The values with spin–orbit coupling rest on a further run, with no atom moved. All the others leave it out.", "The hull is built from a list of measured and predicted phases of these elements, in the same method. Most of those were relaxed by a learned potential and then loosely by DFT, which in a few left the potential's cell as it was.", "The formation energy is relative to bcc Rb, solid I₂ and solid Br₂.", "The gap of a halide in r²SCAN+rVV10 is typically 25 to 35% too narrow, by our tests.", "With spin–orbit coupling a gap in r²SCAN+rVV10 is usually too narrow, so it needn't be nearer the real one than the gap without."], "values": {"formation_energy_eV_per_atom": -0.984, "energy_above_hull_meV_per_atom": 106, "cohesive_energy_eV_per_atom": 2.3, "band_gap_eV": 2.18, "gap_is_direct": true, "least_direct_gap_eV": 2.18, "density_g_per_cm3": 2.96, "volume_Å3_per_atom": 52.27, "magnetic_order": "none", "formation_energy_with_spin_orbit_eV_per_atom": -0.984, "band_gap_with_spin_orbit_eV": 1.93, "least_direct_gap_with_spin_orbit_eV": 1.93, "dimensions_of_bonding": 3, "is_polar": false, "nearest_neighbours_Å": {"I–Br": 2.72, "Rb–Br": 3.42}, "neighbours": {"Rb": "6 Br at 3.42 Å", "I": "2 Br at 2.72 Å (180° apart)", "Br": "1 I at 2.72 Å and 3 Rb at 3.42 Å"}, "lowest_mixture_of_other_formulas": [{"formula": "Rb2I3Br3", "space_group": "P2_1/m", "share_of_atoms": 0.667, "formation_energy_eV_per_atom": -1.047, "structure_is_from": "our own calculations"}, {"formula": "RbBr3", "space_group": "Pnma", "share_of_atoms": 0.333, "formation_energy_eV_per_atom": -1.063, "structure_is_by_analogy": true}], "energy_above_that_mixture_meV_per_atom": 68}, "measured": ["Measured on RbIBr2 (phase not stated): density 3.84 g/cm³."], "structure": {"cell": {"a": 5.457, "c": 16.212}, "sites": [["Rb", "2a", 0, 0, 0], ["I", "2c", "1/3", "2/3", 0.25], ["Br", "4f", "1/3", "2/3", 0.0822]], "relaxed_in": "r²SCAN+rVV10", "before_relaxation": {"source": "a calculated one from the Alexandria database", "space_group": "P6_3/mmc", "cell": {"a": 5.648, "c": 16.328}, "sites": [["Rb", "2a", 0, 0, 0], ["I", "2c", "1/3", "2/3", 0.25], ["Br", "4f", "1/3", "2/3", 0.0824]]}}, "notes_on_the_results": {"notes": ["The crystal lies 106 meV per atom above another structure of this formula, one from our own calculations in space group Pnma. That structure has a formation energy of −1.090 eV per atom and 36.1 Å³ per atom, and is listed with 16 atoms in its primitive cell. On its own mesh of k-points, that structure's gap is 2.3 eV in r²SCAN+rVV10.", "No moments survive from a start with parallel spins.", "The band gap is direct, at Γ."], "on_the_method": {"known_error": "On compounds with a large volume per atom in our tests, it missed measured formation enthalpies by 0.06 eV per atom and volumes by 1.7% on average. Its competing phases and elements may have used any of our builds. Put on one zero, their energies agreed within 0.13 meV per atom in nine of ten, but about one magnetic run in fifty ended in another state."}}, "run_times": {"relaxation_and_ground_state": ["The learned potential PET-MAD, first guess at the structure, which DFT may not use (8 atoms): 16 s on 4 vCPUs (Intel Xeon).", "r²SCAN+rVV10 single point, 2 runs (8 atoms, 32 k-points): 5 s and 7 s (spin-polarised) on 4 vCPUs (AMD EPYC).", "r²SCAN+rVV10 relaxation (8 atoms, 32 k-points, 7 steps): 16 s on 4 vCPUs (Intel Xeon).", "r²SCAN+rVV10 relaxation (8 atoms, 147 k-points, 2 steps): 7 s on 16 vCPUs (Intel Xeon).", "r²SCAN+rVV10 single point with band energies, 2 runs (8 atoms, 50 k-points): 5 s (bands at 3 k-points) and 14 s (bands at 38 k-points) on 4 vCPUs (AMD EPYC).", "r²SCAN+rVV10+SOC single point with band energies, 2 runs (8 atoms, 32 k-points): 4 s (bands at 7 k-points) and 12 s (with a search for the band edges over many further k-points) on 16 vCPUs.", "Together these used 10 vCPU-minutes."]}}